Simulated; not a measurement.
{"formula": "CaCu2O4", "space_group": "Pmna", "property": "surface energy and band edges", "of": {"face": "(0 1 0)", "termination": "half a plane of O, with Cu at 0.69 Å beneath it as cut"}, "method": {"name": "r²SCAN on a slab, with HSE06 for the band edges that are marked so", "program": "dft", "known_error": "In our tests on ten faces, ionisation energies were on average 0.4 eV off in HSE06 and 0.8 in r²SCAN, and up to 1.1 and 1.7 too low (MgO), and seven faces' affinities 0.3 and 0.4 eV off on average, and up to 0.9 and 1.2; the surface energy is untested."}, "notes": ["The band edges given are the crystal's own.", "The surface stress is rough: in our test on one face of a metal, it went from 0.8 to 1.9 N/m with the mesh and the thickness.", "The cut leaves half of one plane on each side, and a face that ends in a whole plane can have very different values.", "The cut breaks 9.2 Ca–O (2.42 Å) and 9.2 Cu–O (1.82 Å) bonds per nm², for the two new faces together.", "The slab is bare and stoichiometric. A learned potential (PET-OMat) chose its cut and starting positions, from which r²SCAN relaxed it, with its middle held. A reconstruction may have been missed.", "The remaining notes are on the crystal's structure and ground state.", "In our tests on oxides and fluorides of Cu or Ag that is beyond divalent, the gap in r²SCAN was typically 45 to 65% narrower than HSE06's, which may itself be too wide."], "caution": "Some of these results are doubtful; see the notes after them.", "structure": {"cell": {"a": 5.255, "b": 3.939, "c": 8.232}, "sites": [["Ca", "2a", 0, 0, 0], ["Cu", "4h", 0, 0.3242, 0.3596], ["O", "4f", 0.2681, 0.5, 0], ["O", "4g", 0.25, 0.0998, 0.25]], "relaxed_in": "r²SCAN", "starting_structure": "a calculated one from the Alexandria database", "slab": {"atoms": 70, "thickness_A": 19.7, "surface_cell": {"a": 5.25, "b": 8.23, "gamma": 90.0}}}, "values": {"surface_energy_J_per_m2": 0.79, "ionisation_energy_eV": 7.8, "electron_affinity_eV": 6.64, "ionisation_energy_hse06_eV": 9.73, "electron_affinity_hse06_eV": 7.23, "work_function_eV": 6.73, "gap_at_face_eV": 0.0, "tensile_surface_stress_averaged_over_directions_N_per_m": -2.4, "outer_atoms_move_out_from_slab_middle_A": {"O": -0.44}}, "ground_state": {"method": "r²SCAN", "program": "dft", "energy_above_hull_meV_per_atom": 47, "magnetic_order": "none"}, "notes_on_the_results": {"notes": ["Relaxing forms new Cu–O bonds of 1.80 Å in place of severed ones.", "It moves O atoms by up to 1.7 Å, so the values are of a face that has rearranged, and may no longer end as it was cut.", "The face has states of its own at the Fermi level. Moments or a larger reconstruction could open a gap and lower the energy.", "HSE06 was run on a mesh that is coarse for a slab with no gap, so its band edges are less sure.", "HSE06 changes the step in potential across the face by 1.1 eV, far more than usual, so its band edges are less sure.", "The remaining notes are on the crystal's structure and ground state.", "The crystal lies 47 meV per atom above another structure of this formula, one from the Materials Project in space group I4_1/a."]}, "run_times": {"this_property": ["The learned potential PET-OMat, first guess at the structure, which DFT may not use (14 atoms): 11 s on 4 vCPUs (Intel Xeon).", "The learned potential PET-OMat, screening and relaxations of candidate slabs, 3 runs (at most 128 atoms): from 67 s (1 face) to 5.8 min (12 faces) on 16 vCPUs, summing to 8.9 min.", "r²SCAN relaxation in a fixed cell, 7 runs (cell with vacuum): from 14 s (56 atoms, 6 k-points, 5 steps) to 2.1 min (70 atoms, 35 k-points, 5 steps) on 16 vCPUs, summing to 7.3 min.", "r²SCAN single point, 8 runs: from 20 s (14 atoms, 1,309 k-points) to 4.8 min (70 atoms, 77 k-points, cell with vacuum) on 16 vCPUs, summing to 8.9 min.", "r²SCAN single point, 4 runs: from 17 s (28 atoms, 36 k-points) to 73 s (42 atoms, 12 k-points, cell with vacuum) on 4 vCPUs (Intel Xeon), summing to 3.0 min.", "r²SCAN single point with band energies, 3 runs (cell with vacuum): from 68 s (84 atoms, 12 k-points, bands at 22 k-points) to 7.7 min (70 atoms, 77 k-points, bands at 22 k-points) on 16 vCPUs, summing to 11 min.", "r²SCAN single point with band energies, 2 runs (14 atoms, bands at 1 k-point): 12 s (64 k-points) and 13 s (108 k-points) on 4 vCPUs (Intel Xeon).", "HSE06 single point with band energies (14 atoms, 108 k-points, bands at 5 k-points): 32 s on 16 vCPUs (Intel Xeon).", "HSE06 single point, 3 runs (cell with vacuum): from 54 s (56 atoms, 6 k-points) to 3.6 min (42 atoms, 12 k-points) on 16 vCPUs, summing to 6.7 min.", "Together these used 12 vCPU-hours.", "These runs were for 3 cuts of its faces together."]}}